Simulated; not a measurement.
{"formula": "LaAgO2", "space_group": "P6_3/mmc", "property": "lattice thermal conductivity", "of": {"temperature_K": 300}, "method": {"name": "the phonons' Boltzmann equation with three-phonon, four-phonon and isotope scattering, and wave-like tunnelling between branches, on forces from r²SCAN", "program": "The DFT code, phono3py 4.13 and FourPhonon 1.3, with our own scripts for the force constants", "known_error": "In our test of r²SCAN near 300 K on 44 crystals that are bonded in three dimensions, it lay typically 13% above single crystals' measured values and 50% above polycrystals', and one in ten was off by a factor of 2."}, "notes": ["The conductivity is a mean over directions, for the perfect lattice as it is at 0 K, whether or not that survives to this temperature.", "The force constants were fitted to the forces in 78 randomly displaced supercells, with Born charges found by perturbation theory with r²SCAN.", "The strongest bonds set the cubic forces' share, which says little of a loosely held atom.", "The carriers' medians are weighted by the heat that each mode carries, and that of the free path needn't be the product of the other two. These medians follow whichever modes still carry the heat, so more scattering can raise them.", "Branches are counted from the lowest at each wavevector.", "The phonons' mesh has 1,445 wavevectors, and a listed mode's share of the heat is that of all its equivalent wavevectors together. The modes nearest Γ also stand for the longer waves that the mesh misses, so their shares, and those of the lowest frequencies, depend on the mesh.", "Tunnelling between branches is in the conductivity, and is left out of the shares of the heat and of the medians.", "The grains' walls are taken to scatter every phonon. The values by axis within one grain include tunnelling.", "The crystal is taken as perfectly ordered, and any mixing of its elements on one kind of site, as in a solid solution, would usually lower the conductivity, and greatly if their masses differ widely.", "Wavevectors q are in the reciprocal axes of the conventional cell.", "The remaining notes are on the crystal's structure and ground state.", "r²SCAN puts Cu's and Ag's filled d levels too high, so such a compound's gap is typically 0.8 to 1.5 eV too narrow, and can close."], "caution": "Some of these results are doubtful; see the notes after them.", "values": {"conductivity_W_per_m_K": 11, "conductivity_by_axis_W_per_m_K": {"a": 9.4, "b": 9.4, "c": 13}, "isotopically_pure_conductivity_W_per_m_K": 11, "conductivity_in_100_nm_grains_W_per_m_K": 5.9, "conductivity_by_axis_within_one_100_nm_grain_W_per_m_K": {"a": 5.2, "b": 5.2, "c": 7.4}, "frequency_below_which_heat_is_carried_in_100_nm_grains_cm-1": {"50%": 55, "90%": 168}, "percent_of_heat_by_the_lowest_three_branches_in_100_nm_grains": 45, "lattice_thermal_diffusivity_mm2_per_s": 5.8, "isochoric_heat_capacity_MJ_per_m3_K": 1.84, "heat_carriers": {"median_free_path_nm": 110, "median_speed_km_per_s": 2.5, "median_lifetime_ps": 40, "percent_of_heat_capacity_that_carries_half_the_heat": 1.5}, "frequency_below_which_heat_is_carried_cm-1": {"50%": 40, "90%": 125}, "percent_of_heat_by_frequency_cm-1": {"0 to 20": 8, "20 to 40": 41, "40 to 60": 24, "60 to 80": 7, "80 to 100": 6, "100 to 120": 4, "120 to 140": 3, "140 to 160": 2, "160 to 180": 1, "over 180": 5}, "percent_of_heat_by_branch": {"1": 24, "2": 24, "3": 12, "4": 9, "5": 9, "6": 4, "7 to 24": 18}, "modes_that_carry_the_most_heat": [{"branch": 2, "at": "q = (1/17, 0, 1/5)", "equivalent_wavevectors": 12, "frequency_cm-1": 23, "speed_km_per_s": 2.8, "lifetime_ps": 190, "percent_of_heat": 4.8}, {"branch": 2, "at": "q = (1/17, 0, 0)", "equivalent_wavevectors": 6, "frequency_cm-1": 16, "speed_km_per_s": 2.6, "lifetime_ps": 250, "percent_of_heat": 3.1}, {"branch": 1, "at": "q = (1/17, 1/17, 1/5)", "equivalent_wavevectors": 12, "frequency_cm-1": 27, "speed_km_per_s": 3.6, "lifetime_ps": 88, "percent_of_heat": 3.1}, {"branch": 1, "at": "q = (1/17, 0, 1/5)", "equivalent_wavevectors": 12, "frequency_cm-1": 17, "speed_km_per_s": 2.5, "lifetime_ps": 150, "percent_of_heat": 2.9}, {"branch": 1, "at": "q = (2/17, 1/17, 1/5)", "equivalent_wavevectors": 24, "frequency_cm-1": 29, "speed_km_per_s": 3.4, "lifetime_ps": 51, "percent_of_heat": 2.7}, {"branch": 1, "at": "q = (2/17, 0, 1/5)", "equivalent_wavevectors": 12, "frequency_cm-1": 27, "speed_km_per_s": 3.7, "lifetime_ps": 69, "percent_of_heat": 2.4}, {"branch": 4, "at": "q = (1/17, 0, 1/5)", "equivalent_wavevectors": 12, "frequency_cm-1": 37, "speed_km_per_s": 4.5, "lifetime_ps": 34, "percent_of_heat": 2.3}, {"branch": 5, "at": "q = (0, 0, 1/5)", "equivalent_wavevectors": 2, "frequency_cm-1": 31, "speed_km_per_s": 5.6, "lifetime_ps": 100, "percent_of_heat": 2.1}], "heat_capacity_weighted_anharmonic_linewidth_percent_of_frequency": 2.5, "cubic_forces_at_classical_thermal_displacements_percent_of_harmonic": 20, "four_phonon_percent_of_heat_carrying_phonons_scattering": 13, "tunnelling_percent_of_conductivity": 1}, "structure": {"cell": {"a": 3.82, "c": 12.306}, "sites": [["Ag", "2c", "1/3", "2/3", 0.25], ["La", "2a", 0, 0, 0], ["O", "4f", "1/3", "2/3", 0.0843]], "relaxed_in": "r²SCAN", "starting_structure": "a calculated one from the Materials Project"}, "ground_state": {"method": "r²SCAN", "program": "dft", "energy_above_hull_meV_per_atom": 23, "magnetic_order": "none"}, "notes_on_the_results": {"notes": ["The conductivity would be 17% higher without four-phonon scattering, and 2% lower in the relaxation-time approximation.", "Our own correction for the longest sound waves, which phono3py's mesh samples poorly, gives 8% of the conductivity.", "By the fitted force constants, the lowest optical mode at Γ is 26 cm⁻¹, moving the atoms mostly perpendicular to c, with 82% of its kinetic energy on La and 18% on O; and the lowest mode of the waves that double the cell, at A, is 17 cm⁻¹, moving the atoms mostly perpendicular to c, with 61% of its kinetic energy on La, 25% on Ag and 14% on O. Under 40 cm⁻¹ the fit can be off by tens of cm⁻¹, and can hide a weak instability. A mode can be low because its atoms are heavy, so these shares needn't show which atom is held most loosely.", "A separate calculation of its harmonic spectrum, by frozen waves, found no imaginary mode at its own wavevectors."]}, "run_times": {"this_property": ["Drawing of randomly displaced supercells: 1 s on 4 vCPUs (AMD EPYC).", "r²SCAN single point, 80 runs: from 6 s (24 atoms, 4 k-points) to 21 s (32 atoms, 8 k-points) on 4 vCPUs, summing to 19 min.", "r²SCAN single point, 2 runs (40 atoms, 10 k-points): 11 to 14 s each on 16 vCPUs (AMD EPYC).", "r²SCAN DFPT permittivity and Born charges with their ground state (8 atoms, 72 k-points, further k-points of its own for the field's response): 17 s on 4 vCPUs (Intel Xeon).", "phono3py and FourPhonon, phonon Boltzmann transport with three-phonon scattering and randomly sampled four-phonon processes, after a fit of force constants to given forces (8 atoms, 1,445 three-phonon q-points): 2.8 min on 16 vCPUs (AMD EPYC).", "Together these used 2.1 vCPU-hours."]}}